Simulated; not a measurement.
{"formula": "Ti2Ni2AlSb", "space_group": "I-42d", "property": "Bader charges", "method": {"name": "r²SCAN, with Bader's analysis of the density", "program": "our DFT code", "known_error": "In our tests on over 100 crystals, our DFT code's and VASP's mean charges of an element differed by 0.01 e in the median, and by about 0.3 e at most, in perchlorates, where our DFT code's match a calculation with all the electrons."}, "notes": ["A Bader charge is not an oxidation state: in a salt it's usually smaller, and in an alloy it also counts how the atoms share the space.", "Our own script averages the atoms' charges, and gives any maximum of the density on a bond between two like atoms of a non-metal or metalloid to those atoms.", "The values leave out spin–orbit coupling.", "The remaining notes are on the crystal's structure and ground state.", "In an intermetallic compound, boride, carbide or silicide of a transition metal, the gap in r²SCAN can be too wide as well as too narrow."], "values": {"mean_charges_e": {"Ti": 1.38, "Ni": -1.89, "Al": 1.48, "Sb": -0.47}, "mean_basin_volumes_Å3": {"Ti": 11.0, "Ni": 20.8, "Al": 9.4, "Sb": 24.4}}, "structure": {"cell": {"a": 5.797, "c": 11.597}, "sites": [["Ti", "8c", 0, 0, 0.2432], ["Ni", "8d", 0.2422, 0.25, 0.125], ["Al", "4a", 0, 0, 0], ["Sb", "4b", 0, 0, 0.5]], "relaxed_in": "r²SCAN", "starting_structure": "a calculated one from the Open Quantum Materials Database"}, "ground_state": {"method": "r²SCAN", "program": "our DFT code", "energy_above_hull_meV_per_atom": 0, "magnetic_order": "none"}, "run_times": {"this_property": ["Our DFT code, r²SCAN single point with Bader charges (12 atoms, 200 k-points): 35 s on 4 vCPUs (AMD EPYC)."]}}